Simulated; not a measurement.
{"formula": "CaLaIrPd", "space_group": "F-43m", "property": "Mössbauer parameters", "of": {"nucleus": "193Ir"}, "method": {"name": "r²SCAN", "program": "dft", "known_error": "In our tests its isomer shifts missed 7 measured ones by 0.12 mm/s on average, of a range of 2.5, but none was in an alloy."}, "notes": ["The parameters are for atoms at rest. They are calculated with harder PAW data than usual. Velocities are for the γ ray of 73 keV.", "The isomer shift is against Ir metal, from the density at the nucleus by a straight line that is fitted to the measured shifts of 7 sites. So few sites make the known error itself unsure, and five of them are complex ions, which we calculated in salts of our own choice.", "The values leave out spin–orbit coupling."], "structure": {"cell": {"a": 7.067}, "sites": [["Ca", "4a", 0, 0, 0], ["La", "4b", 0.5, 0.5, 0.5], ["Ir", "4c", 0.25, 0.25, 0.25], ["Pd", "4d", 0.75, 0.75, 0.75]], "relaxed_in": "r²SCAN", "starting_structure": "a calculated one from the Alexandria database"}, "values": {"sites": {"Ir": {"isomer_shift_mm_per_s": 2.36, "quadrupole_splitting_mm_per_s": 0}}}, "ground_state": {"method": "r²SCAN", "program": "dft", "energy_above_hull_meV_per_atom": 97, "magnetic_order": "none"}, "notes_on_the_results": {"notes": ["By Löwdin's projections, Ir's d orbitals hold 8.22 electrons. These counts move charge from anions to cations, so they compare only between sites with like neighbours, and to about 0.03 electron."]}, "run_times": {"this_property": ["r²SCAN single point with electric field gradients, 2 runs (4 atoms, 800 eV cutoff): 50 s (17×17×17 k-mesh) and 2.9 min (11,664 k-points) on 4 vCPUs (Intel Xeon).", "r²SCAN single point (4 atoms, 13×13×13 k-mesh): 22 s on 4 vCPUs (Intel Xeon).", "Together these used 16 vCPU-minutes."]}}